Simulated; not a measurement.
{"formula": "Ba3GdInS6", "space_group": "R-3c", "property": "refractive index and optical absorption", "method": {"name": "r²SCAN+rVV10 by independent particles, moved to HSE06's gap, without excitons, local fields, phonons or spin–orbit coupling", "program": "dft", "known_error": "We have no test on magnets, and in our tests on 54 other crystals with direct gaps over 1.2 eV, it missed the refractive index measured below the gap by 3% on average."}, "notes": ["In a magnet one shift for all transitions is crude, and those within an ion's own shell, which colour many such crystals, are missing. r²SCAN+rVV10 misplaces the f levels of Gd, so the transitions from or to them are unreliable.", "Spin–orbit coupling, which is left out, may change the gap and this spectrum.", "The onsets share the error of HSE06's gap. In our tests on 150 semiconductors to which it gave 1 to 4 eV, HSE06 missed the measured gap by 0.3 eV on average, and was up to about 1 eV too narrow in ionic ones.", "The remaining notes are on the crystal's structure and ground state.", "The gap in r²SCAN+rVV10 is typically 20 to 30% too narrow, by our tests.", "r²SCAN+rVV10 can choose the wrong magnetic order, or give one to a crystal that really has none."], "caution": "The crystal's structure or ground state is in some doubt; see the notes after the results.", "values": {"refractive_index_at_long_wavelengths": 2.34, "electronic_permittivity": 5.47, "refractive_index_at_589_nm": 2.46, "refractive_index_at_589_nm_by_polarisation": {"across c": 2.42, "along c": 2.53}, "birefringence_at_long_wavelengths": 0.083, "birefringence_at_589_nm": 0.109, "abbe_number": 15, "onset_of_direct_absorption_at_1_per_μm_eV": 3.59, "onset_above_band_gap_eV": 0.18, "onset_of_direct_absorption_at_10_per_μm_eV": 3.76, "direct_absorption_at_589_nm_per_μm": 0, "efficiency_of_an_ideal_solar_cell_0.5_μm_thick_by_direct_absorption_percent": 0.9}, "structure": {"cell": {"a": 12.107, "c": 13.84}, "sites": [["Ba", "18e", 0.3805, 0, 0.25], ["Gd", "6a", 0, 0, 0.25], ["In", "6b", 0, 0, 0], ["S", "36f", 0.0274, 0.1841, 0.3836]], "relaxed_in": "r²SCAN+rVV10", "starting_structure": "a measured one from the Crystallography Open Database"}, "ground_state": {"method": "r²SCAN+rVV10", "program": "dft", "energy_above_hull_meV_per_atom": 0, "magnetic_order": "ferromagnetic", "kind_of_order_is_decided_in_this_method": false}, "notes_on_the_results": {"notes": ["Every transition is moved up by 0.58 eV, which makes the least direct gap 3.53 eV, as in HSE06. The band gap in HSE06 is 3.41 eV, and without phonons nothing is absorbed between the two.", "The transition across r²SCAN+rVV10's least direct gap, at Γ, is allowed: its Kane energy 2|p|²/m is 2.30 eV, as a mean over polarisations (0.00 across c and 6.9 along c). Another strong transition lies only 0.11 eV higher, and isn't counted.", "Some polarisation reaches 1 per μm at 3.55 eV, and at 3.65 eV all of them do, a spread of 0.10 eV. By axis, it is first reached at 3.65 eV across c and 3.55 eV along c.", "Up to 11 eV, the mean ε₂, smoothed, has a peak of 11 at 6.5 eV.", "The remaining notes are on the crystal's structure and ground state.", "The magnetic order is undecided, since the lowest states are too close to rank with confidence."]}, "run_times": {"this_property": ["HSE06 single point with band energies (22 atoms, 3×3×3 k-mesh, bands at 4 k-points, spin-polarised): 97 s on 16 vCPUs (AMD EPYC).", "r²SCAN+rVV10 single point with independent-particle optics, 2 runs (22 atoms, 80 k-points, spin-polarised): 63 s (1 k-point for the optics, 100 empty bands) and 13 min (159 empty bands) on 16 vCPUs (AMD EPYC).", "Together these used 4.2 vCPU-hours."]}}